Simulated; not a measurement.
{"formula": "BaCe2FeS5", "space_group": "I4/mcm", "property": "orbital make-up of the electronic states", "method": {"name": "r²SCAN, with Löwdin's projections of the states", "program": "our DFT code", "known_error": "In our tests on 61 crystals, our DFT code and VASP agreed within 0.05 eV on a centre and 1 point on a share nine times in ten, but another choice of orbitals often changes a share by 10 to 60% of itself, and typically moves a centre by 0.1 eV, or by 0.3 for an early metal's d and 0.7 for a metal's p."}, "notes": ["Our DFT code projects the states on free atoms' orbitals, made orthogonal by Löwdin's method, and our own script averages over energy, so counts and shares are approximate.", "A shell's centre is the mean energy of the middle 80% of its filled states, over all its element's atoms, and its marks are the means around their 10% and 90% points. Its count includes its share of the bonds, so a formally empty shell has one too.", "Energies are from the valence-band top, and states are counted down to −12 eV, or −17 for Ba 5p, Ce 5d and S 3p. A shell may have gaps between its marks, so its centre is a mean and needn't be a level. Weight in a distant band can pull a mark far out, and the centre too.", "The shares of the highest filled and the lowest empty state are means over any states that are degenerate with them. Those within 0.3 eV can differ, since a flatter band nearby can outweigh that state.", "The rest of the states lies in shells that aren't named, such as most elements' outer s, or in no orbital, as between the atoms. Most metals' empty p shells aren't projected on, so their neighbours' counts and shares take in part of that weight.", "The empty d shell of Ba is projected on for the shares, and not for the counts.", "The d shells of Ba and Ce are wide enough to take in part of the neighbours' states, so their weight in the filled states can be too high.", "These states are calculated without spin–orbit coupling, which would split Ba 5p and Ce 4f.", "The remaining notes are on the crystal's structure and ground state.", "r²SCAN leaves the 4f electron of trivalent Ce at the Fermi level, which can make an insulator a metal. A partly filled 4f shell has several states in r²SCAN, and a calculation can end in one that is up to 0.1 eV per atom above the lowest.", "Beside the open 4f shell of trivalent Ce, Eu or Yb, the gap in r²SCAN usually opens at the 4f levels, and was 4 to 8 times too narrow in our tests on five oxides.", "r²SCAN can choose the wrong magnetic order, or give one to a crystal that really has none."], "caution": "The crystal's structure or ground state is in some doubt; see the notes after the results.", "structure": {"cell": {"a": 7.925, "c": 13.558}, "sites": [["Ba", "4a", 0, 0, 0.25], ["Ce", "8h", 0.1622, 0.6622, 0], ["Fe", "4b", 0, 0.5, 0.25], ["S", "4c", 0, 0, 0], ["S", "16l", 0.149, 0.649, 0.3638]], "relaxed_in": "r²SCAN", "starting_structure": "a calculated one from the Materials Project"}, "values": {"filled_shells": {"Ba 5p": {"electrons_per_atom": 6.0, "centre_eV": -13.54, "lower_mark_eV": -14.1, "upper_mark_eV": -12.7}, "Ce 5d": {"electrons_per_atom": 1.8, "centre_eV": null, "lower_mark_eV": null, "upper_mark_eV": -1.9}, "Ce 4f": {"electrons_per_atom": 1.2, "centre_eV": -0.38, "lower_mark_eV": -2.6, "upper_mark_eV": 0.0}, "Fe 3d": {"electrons_per_atom": 6.4, "centre_eV": -3.64, "lower_mark_eV": -5.3, "upper_mark_eV": -0.8}, "S 3p": {"electrons_per_atom": 4.8, "centre_eV": -3.39, "lower_mark_eV": -5.1, "upper_mark_eV": -1.8}}, "shares_within_0.3_eV_of_the_valence_band_top_percent": {"Ce 4f": 75, "Fe 3d": 16, "S 3p": 4, "Ce 5d": 3, "Ba 5d": 1, "the rest": 1}, "shares_within_0.3_eV_of_the_conduction_band_bottom_percent": {"Fe 3d": 69, "S 3p": 10, "Ce 5d": 7, "Ce 4f": 7, "Ba 5d": 3, "the rest": 5}, "shares_of_the_highest_filled_state_percent": {"Ce 4f": 93, "S 3p": 5, "Fe 3d": 1}, "shares_of_the_lowest_empty_state_percent": {"Fe 3d": 79, "Ce 5d": 9, "S 3p": 6, "Ce 4f": 4, "the rest": 3}, "other_spins_edge_below_the_valence_band_top_eV": 0.11, "other_spins_edge_above_the_conduction_band_bottom_eV": 0.19, "top_and_bottom_have_opposite_spins": true}, "ground_state": {"method": "r²SCAN", "program": "our DFT code", "energy_above_hull_meV_per_atom": 6, "magnetic_order": "ferromagnetic", "kind_of_order_is_decided_in_this_method": false}, "notes_on_the_results": {"notes": ["Part of Ce 5d lies far down, among the s bands, which pull its lower mark down to −12.9 eV, and can pull its centre too, which comes out at −4.65 eV, so neither is given as a value.", "The highest energy at which Ba 5p holds most of the states is −13.54 eV, with no empty range between that and the next filled states.", "The remaining notes are on the crystal's structure and ground state.", "The magnetic order is undecided, since an order that lay near or below parallel spins in rougher runs has no final run on this structure.", "A distortion to a lower symmetry shifts atoms by up to 0.05 Å, which is averaged out in the structure that is given."]}, "run_times": {"this_property": ["Our DFT code, r²SCAN single point with density of states, 2 runs (18 atoms, 5×5×5 k-mesh, 8×8×8 k-mesh for the density of states, spin-polarised): 11 to 12 min each on 16 vCPUs (AMD EPYC).", "Of these, the runs added for the analysis of the shells (methods run: r²SCAN) used 2.9 vCPU-hours.", "Of these, the runs added for the analysis of the band edges (methods run: r²SCAN) used 3.3 vCPU-hours.", "A calculation may also rest on runs that weren't added for it."]}}